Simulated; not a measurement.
{"formula": "Ti2VAl", "space_group": "P4/mmm", "property": "magnetic ground state among collinear orders", "method": {"name": "r²SCAN", "program": "dft", "known_error": "On metals of V to Ni other than oxides and halides in our tests, it told rightly whether a magnet has a net moment or is an antiferromagnet in 82 of 96, made strong magnets' net moments 14% too large on average, and gave moments to 13 of 22 that have no magnetic order. Its competing phases and elements may have used any of our builds. Put on one zero, their energies agreed within 0.13 meV per atom in nine of ten, but about one magnetic run in fifty ended in another state."}, "notes": ["The moments are spins alone, and a site's is that within a sphere whose radius is about 0.4 of its atom's shortest bond.", "Plain r²SCAN's moments in the antiferromagnetic metals that we tested were about right where the measured ones are large, but 1 to 2 μB too high where those are about 2 μB or less. Plain r²SCAN also gives moments, small or large, to many metals that have no magnetic order."], "caution": "Some of these results are doubtful; see the notes after them.", "values": {"magnetic_order": "antiferromagnetic", "kind_of_order_is_decided_in_this_method": true, "net_moment_μB_per_formula_unit": 0.0, "site_moments_μB": {"V": [1.64, -1.64]}, "list_of_orders": [{"order": "spins opposed in half of the V–V pairs at 3.21 Å and all at 6.20 Å", "energy_meV_per_magnetic_atom": -6.0}, {"order": "the ground state's order (spins opposed in all of the V–V pairs at 3.21 Å and all at 6.20 Å)", "energy_meV_per_magnetic_atom": -2.5}, {"order": "parallel spins", "energy_meV_per_magnetic_atom": 0}, {"order": "spins opposed in half of the V–V pairs at 3.21 Å and none at 6.20 Å", "energy_meV_per_magnetic_atom": 4.5}]}, "structure": {"cell": {"a": 3.2, "c": 6.218}, "sites": [["Ti", "2g", 0, 0, 0.2415], ["V", "1c", 0.5, 0.5, 0], ["Al", "1d", 0.5, 0.5, 0.5]], "relaxed_in": "r²SCAN", "starting_structure": "a calculated one from the Alexandria database"}, "ground_state": {"method": "r²SCAN", "program": "dft", "energy_above_hull_meV_per_atom": 31}, "notes_on_the_results": {"notes": ["By their coarse meshes of k-points, the list's energies can be several meV off.", "Another structure of this formula, one built by analogy with a form of Ti₂NbAl, in space group Cmcm, lies 28 meV per atom below the crystal.", "Spins are opposed in all of the V–V pairs at 3.20 Å and in none at 4.53 Å. The spins form alternating (111) layers, 2.1 Å apart.", "This is the lowest state found from seven collinear starts. The list's distances and energies, per V, are from rougher runs with fewer k-points, on the structure relaxed from parallel spins. With the two compared states relaxed and with the full k-points, this state lies 12.1 meV per V below parallel spins. The order that is lowest in the list ends 4.2 meV per V above this one. The list leaves out further states, from +7.4 up.", "By our own fit to the orders' energies, the couplings compete. So a non-collinear order, which this search leaves out, may be lower."]}}